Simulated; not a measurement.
{"formula": "CaEu2TaO6", "space_group": "P2_1/c", "property": "relaxed structure and formation energy", "method": {"name": "r²SCAN", "program": "dft", "known_error": "On oxides and halides in our tests, it missed measured formation enthalpies by 0.07 eV per atom and volumes by 1% on average. Its competing phases and elements may have used any of our builds. Put on one zero, their energies agreed within 0.13 meV per atom in nine of ten, but about one magnetic run in fifty ended in another state."}, "notes": ["A learned potential took the relaxation's first steps, and DFT finished it. No distortion of lower symmetry was looked for, except any that an order of spins or orbitals brings, so the crystal may be unstable against one.", "The values with spin–orbit coupling rest on a further run, with no atom moved and the spins started along c. All the others leave it out.", "The hull is built from a list of measured and predicted phases of these elements, in the same method. Most of those were relaxed by a learned potential and then loosely by DFT, which in a few left the potential's cell as it was.", "In our tests the cohesive energies of 22 transition metals missed by 0.4 eV per atom on average, and a compound carries its elements' errors in proportion.", "A label such as O1 counts that element's sites, in the structure's order.", "Our list of phases has no other structure of this formula, so none was compared.", "r²SCAN can make the volume of a compound of divalent Eu 5% too small. It also binds trivalent Eu too weakly, by about 0.6 eV for each Eu atom beyond its usual error, in our test against measurement.", "r²SCAN can choose the wrong magnetic order in a metal."], "caution": "Some of these results are doubtful; see the notes after them.", "values": {"formation_energy_eV_per_atom": -3.352, "energy_above_hull_meV_per_atom": 0, "cohesive_energy_eV_per_atom": 6.5, "band_gap_eV": 0.0, "states_at_fermi_level_per_eV_per_atom": 1.04, "unenhanced_sommerfeld_coefficient_mJ_per_K2_per_mol_of_atoms": 2.45, "density_g_per_cm3": 7.55, "volume_Å3_per_atom": 13.66, "magnetic_order": "antiferromagnetic", "kind_of_order_is_decided_in_this_method": false, "net_moment_μB_per_formula_unit": 0.0, "formation_energy_with_spin_orbit_eV_per_atom": -3.359, "band_gap_with_spin_orbit_eV": 0.0, "states_at_fermi_level_with_spin_orbit_per_eV_per_atom": 1.04, "dimensions_of_bonding": 3, "is_polar": false, "nearest_neighbours_Å": {"Ta–O": 1.99, "Ca–O": 2.29, "Eu–O": 2.35}, "neighbours": {"Ca": "6 O (2 at 2.29, 2 at 2.31 and 2 at 2.32 Å) [CaO₆ octahedron, angles 85 to 95°]", "Eu": "8 O at 2.35 to 2.99 Å [1 more O at 3.45 Å]", "Ta": "6 O (2 at 1.99, 2 at 2.00 and 2 at 2.01 Å) [TaO₆ octahedron]", "O1": "1 Ta at 1.99 Å, 1 Ca at 2.29 Å and 3 Eu (1 at 2.39, 1 at 2.76 and 1 at 2.82 Å)", "O2": "1 Ta at 2.01 Å, 1 Ca at 2.32 Å and 3 Eu (1 at 2.40, 1 at 2.66 and 1 at 2.99 Å)", "O3": "1 Ta at 2.00 Å, 1 Ca at 2.31 Å and 2 Eu at 2.35 and 2.45 Å"}, "shortest_distances_of_other_pairs_Å": {"Ca–Eu": 3.31, "Eu–Ta": 3.35, "Eu–Eu": 3.99}, "lowest_mixture_of_other_formulas": [{"formula": "Ca4Ta2O9", "space_group": "P2_1/c", "share_of_atoms": 0.375, "formation_energy_eV_per_atom": -3.342, "structure_is_from": "the Materials Project"}, {"formula": "Eu3TaO6", "space_group": "R-3", "share_of_atoms": 0.375, "formation_energy_eV_per_atom": -3.33, "structure_is_by_analogy": true}, {"formula": "Eu7TaO12", "space_group": "I2_12_12_1", "share_of_atoms": 0.25, "formation_energy_eV_per_atom": -3.253, "structure_is_by_analogy": true}], "energy_above_that_mixture_meV_per_atom": -37}, "structure": {"cell": {"a": 5.661, "b": 5.919, "c": 9.897, "beta": 124.55}, "sites": [["Ca", "2a", 0, 0, 0], ["Eu", "4e", 0.2319, 0.0555, 0.7456], ["Ta", "2d", 0.5, 0, 0.5], ["O", "4e", 0.1615, 0.1781, 0.449], ["O", "4e", 0.2604, 0.7189, 0.4331], ["O", "4e", 0.3832, 0.0499, 0.27]], "relaxed_in": "r²SCAN", "before_relaxation": {"source": "a guess, made by putting other elements into another crystal's structure, and relaxing or resizing it with learned potentials", "space_group": "P2_1/c", "cell": {"a": 5.667, "b": 5.911, "c": 9.94, "beta": 124.7}, "sites": [["Ca", "2a", 0, 0, 0], ["Eu", "4e", 0.2295, 0.056, 0.746], ["Ta", "2d", 0.5, 0, 0.5], ["O", "4e", 0.1615, 0.1818, 0.4459], ["O", "4e", 0.255, 0.7208, 0.4306], ["O", "4e", 0.3878, 0.0501, 0.2712]]}}, "notes_on_the_results": {"notes": ["The states at the Fermi level are averaged over about 0.1 eV. Its bands overlap so little that this average may be what gives it most of them, so they and the Sommerfeld coefficient are only rough.", "Through its 6 O, Ca shares faces with 2 Eu, edges with 4 Eu, and corners with 2 Eu and 6 Ta. Through its 8 O, Eu shares faces with 1 Ca and 1 Ta, edges with 2 Ca, 4 Eu and 2 Ta, and corners with 1 Ca, 6 Eu and 1 Ta. Through its 6 O, Ta shares faces with 2 Eu, edges with 4 Eu, and corners with 6 Ca and 2 Eu.", "The formation energy is relative to fcc Ca, distorted bcc Eu (antiferromagnetic in r²SCAN), bcc Ta and O₂ molecules.", "The relaxed crystal is itself among the listed phases, one built by analogy with a form of Sr₂ScTaO₆.", "Its Eu has a moment of about 6 μB, which marks it as trivalent, or nearly so. The real trivalent ion has no moment in its ground state, since its orbital moment, which is left out here, cancels its spin. r²SCAN also puts its one empty majority-spin 4f level at or just above the Fermi level, which closes any real gap or makes it far too narrow.", "The magnetic order is undecided, since the lowest states are too close to rank with confidence.", "Any gap is under 0.05 eV, as the valence and conduction bands touch or nearly do. r²SCAN puts europium's filled 4f states too high, which often closes a gap. In that functional the crystal's electrons nearly fill whole bands, so the real one may well be a semiconductor."]}, "run_times": {"relaxation_and_ground_state": ["The learned potential PET-OMat, first guess at the structure, which DFT may not use (20 atoms): 7 s on 4 vCPUs (Intel Xeon).", "r²SCAN single point (20 atoms, 36 k-points, spin-polarised): 52 s on 4 vCPUs (Intel Xeon).", "r²SCAN single point, 18 runs (spin-polarised): from 8 s (20 atoms, 72 k-points, light settings) to 51 s (20 atoms, 336 k-points) on 16 vCPUs, summing to 7.0 min.", "r²SCAN relaxation, 2 runs (20 atoms, 150 k-points, spin-polarised, 5 steps): 28 to 87 s each on 16 vCPUs.", "r²SCAN single point with band energies (20 atoms, 336 k-points, bands at 256 k-points, spin-polarised): 1.8 min on 16 vCPUs (AMD EPYC).", "r²SCAN single point with density of states (20 atoms, 80 k-points, 640-point k-mesh for the density of states, spin-polarised): 44 s on 16 vCPUs (AMD EPYC).", "r²SCAN+SOC single point with density of states (20 atoms, 80 k-points, 640-point k-mesh for the density of states): 4.0 min on 16 vCPUs (AMD EPYC).", "Together these used 4.2 vCPU-hours."]}}